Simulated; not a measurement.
{"formula": "Rb2SrCaF6", "space_group": "P2_1/c", "property": "refractive index and optical absorption", "method": {"name": "r²SCAN by independent particles, moved to HSE06's gap, without excitons, local fields, phonons or spin–orbit coupling", "program": "dft", "known_error": "In our tests on 54 crystals with direct gaps over 1.2 eV, it missed the refractive index measured below the gap by 3% on average, while Abbe numbers were about a quarter too high, and absorption near the edge was often only half the measured."}, "notes": ["The onsets rest on HSE06's gap, which is too narrow in such halides, and leave out excitons, which lower a real edge and so take back part of that error. In our tests on five, that gap lay from 1.5 eV under the measured edge of absorption to 0.3 above it.", "The remaining notes are on the crystal's structure and ground state.", "The gap of a halide in r²SCAN is typically 25 to 35% too narrow, by our tests."], "structure": {"cell": {"a": 6.411, "b": 6.457, "c": 11.106, "beta": 125.1}, "sites": [["Rb", "4e", 0.2577, 0.0316, 0.7504], ["Sr", "2a", 0, 0, 0], ["Ca", "2d", 0.5, 0, 0.5], ["F", "4e", 0.1888, 0.02, 0.2582], ["F", "4e", 0.2593, 0.7075, 0.0363], ["F", "4e", 0.3314, 0.2226, 0.0375]], "relaxed_in": "r²SCAN", "starting_structure": "a calculated one from the Alexandria database"}, "values": {"refractive_index_at_long_wavelengths": 1.43, "electronic_permittivity": 2.04, "refractive_index_at_589_nm": 1.44, "birefringence_at_long_wavelengths": 0.001, "birefringence_at_589_nm": 0.001, "abbe_number": 99, "onset_of_direct_absorption_at_1_per_μm_eV": 8.63, "onset_above_band_gap_eV": 0.08, "onset_of_direct_absorption_at_10_per_μm_eV": 9.42, "direct_absorption_at_589_nm_per_μm": 0, "efficiency_of_an_ideal_solar_cell_0.5_μm_thick_by_direct_absorption_percent": 0.0}, "ground_state": {"method": "r²SCAN", "program": "dft", "energy_above_hull_meV_per_atom": 24, "magnetic_order": "none"}, "notes_on_the_results": {"notes": ["Every transition is moved up by 1.28 eV, which makes the least direct gap 8.59 eV, as in HSE06. The band gap in HSE06 is 8.56 eV, and without phonons nothing is absorbed between the two.", "The transition across r²SCAN's least direct gap, at Γ, is allowed: its Kane energy 2|p|²/m is 4.84 eV, as a mean over polarisations. That is summed over the 7 transitions within about 0.03 eV of the lowest.", "The polarisations' onsets lie close together: their spread, from where one reaches 1 per μm to where all do, is 0.02 eV.", "Up to 16 eV, the mean ε₂, smoothed by 0.1 eV, has peaks of 2.9 at 11.8 eV and 1.6 at 14.4 eV."]}, "run_times": {"this_property": ["HSE06 single point with band energies (20 atoms, 18 k-points, bands at 8 k-points): 33 s on 16 vCPUs (Intel Xeon).", "r²SCAN single point with independent-particle optics (20 atoms, 48 k-points, 24-point k-mesh for the optics, 185 bands, k·p interpolation between the k-points): 69 s on 4 vCPUs (Intel Xeon).", "r²SCAN single point with independent-particle optics (20 atoms, 48 k-points, 1 k-point for the optics, 74 empty bands): 26 s on 4 vCPUs (Intel Xeon).", "Together these used 15 vCPU-minutes."]}}